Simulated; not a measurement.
{"formula": "Sc12Mg3Zr", "space_group": "P4/mmm", "property": "electric field gradients and quadrupole couplings", "method": {"name": "r²SCAN", "program": "dft", "known_error": "In our tests on 74 crystals, none a known magnet or with a U, 83 quadrupole couplings lay typically 10% from the measured ones, but small ones can be far off, and in four salts with nearly degenerate d orbitals Fe's Mössbauer splittings were mostly 1.6 to 3 times too large."}, "notes": ["The gradients are for atoms at rest. Vzz is the tensor's principal value of largest size. A coupling is the size of eQVzz/h, for the isotope's tabulated quadrupole moment Q (Stone, IAEA, INDC(NDS)-0833, 2021). A site's number counts its element's sites in the structure's order.", "The gradients are those of the magnetic state, whose order, uneven filling of the orbitals or slight distortion can give a site a gradient or an asymmetry that the structure's symmetry forbids. Where it makes a site's atoms differ, the largest is given. An NQR line leaves out the hyperfine field of that order, which would split it.", "The remaining notes are on the crystal's structure and ground state.", "r²SCAN can give a metal moments that are too large, or that the real one lacks, and can choose the wrong order."], "caution": "Some of these results are doubtful; see the notes after them.", "values": {"sites": {"Sc1": {"Vzz_1e21_V_per_m2": -0.94, "asymmetry": 0.0, "Vzz_axis": "along c", "isotope": "45Sc", "quadrupole_coupling_size_MHz": 4.99, "highest_NQR_line_MHz": 1.07}, "Sc2": {"Vzz_1e21_V_per_m2": 1.56, "asymmetry": 0.0, "Vzz_axis": "along c", "isotope": "45Sc", "quadrupole_coupling_size_MHz": 8.28, "highest_NQR_line_MHz": 1.77}, "Sc3": {"Vzz_1e21_V_per_m2": -1.0, "asymmetry": 0.0, "Vzz_axis": "along c", "isotope": "45Sc", "quadrupole_coupling_size_MHz": 5.3, "highest_NQR_line_MHz": 1.14}, "Sc4": {"Vzz_1e21_V_per_m2": -1.12, "asymmetry": 0.14, "Vzz_axis": "at right angles to c", "isotope": "45Sc", "quadrupole_coupling_size_MHz": 5.96, "highest_NQR_line_MHz": 1.28}, "Sc5": {"Vzz_1e21_V_per_m2": 0.25, "asymmetry": 0.27, "Vzz_axis": "at right angles to c", "isotope": "45Sc", "quadrupole_coupling_size_MHz": 1.35, "highest_NQR_line_MHz": 0.287}, "Mg1": {"Vzz_1e21_V_per_m2": -0.05, "asymmetry": 0.0, "isotope": "25Mg", "quadrupole_coupling_size_MHz": 0.243, "highest_NQR_line_MHz": 0.073}, "Mg2": {"Vzz_1e21_V_per_m2": 0.22, "asymmetry": 0.0, "isotope": "25Mg", "quadrupole_coupling_size_MHz": 1.07, "highest_NQR_line_MHz": 0.321}, "Zr": {"Vzz_1e21_V_per_m2": 1.98, "asymmetry": 0.0, "isotope": "91Zr", "quadrupole_coupling_size_MHz": 8.44, "highest_NQR_line_MHz": 2.53}}}, "structure": {"cell": {"a": 4.619, "c": 18.349}, "sites": [["Sc", "1a", 0, 0, 0], ["Sc", "1b", 0, 0, 0.5], ["Sc", "2g", 0, 0, 0.2475], ["Sc", "4i", 0, 0.5, 0.1258], ["Sc", "4i", 0, 0.5, 0.3784], ["Mg", "1c", 0.5, 0.5, 0], ["Mg", "2h", 0.5, 0.5, 0.2506], ["Zr", "1d", 0.5, 0.5, 0.5]], "relaxed_in": "r²SCAN", "starting_structure": "a calculated one from the Alexandria database"}, "ground_state": {"method": "r²SCAN", "program": "dft", "energy_above_hull_meV_per_atom": 56, "magnetic_order": "antiferromagnetic", "kind_of_order_is_decided_in_this_method": false}, "notes_on_the_results": {"notes": ["At Mg1, Mg2 and Zr, a coarser mesh of k-points may change the gradient by up to a quarter, or by 0.04 × 10²¹ V/m² where it is small.", "The remaining notes are on the crystal's structure and ground state.", "The magnetic order is undecided, since the lowest states are too close to rank with confidence."]}, "run_times": {"this_property": ["r²SCAN single point with electric field gradients, 2 runs (32 atoms, spin-polarised): 67 s (98 k-points) and 84 s (128 k-points) on 16 vCPUs (AMD EPYC)."]}}